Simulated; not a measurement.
{"material": "amorphous BLaO₃ on 4H-SiC", "family": "amorphous insulators on GaN and silicon carbide", "design": {"channel": "4H-SiC", "host": "La", "guest": "B", "share": 0.5, "nitrogen": 0}, "what": "band alignment of amorphous BLaO₃ on 4H-SiC(0001)", "method": "The line-up is the mean of 10 stacks in r²SCAN, and the insulator's edges are the median of 6 vibrating cells in dielectric-dependent PBE0. All were quenched with the learned potential PET-MAD. The channel's edges are HSE06's, with spin–orbit coupling. The code is our DFT code, but for the channel's lattice and spin–orbit shift and the permittivity, which are VASP's. The interfaces are abrupt, with no interlayer. A stack has a gap if r²SCAN gives it over 0.3 eV at its one k-point. The others are averaged in, and the barriers are unsound if they are the majority. The optical permittivity is from r²SCAN in VASP.", "check_against_measurements": {"summary": "Barriers for holes were compared with 18 photoemission values from three groups, mostly of simple oxides on GaN. A change of insulator within one group's values was 0.63 eV off, against 1.03 eV for predicting no change, but among the metal oxides alone it was hardly better than predicting no change. Barriers for electrons failed the same check (1.6 eV off, no better than no change), and oxynitrides, the interface's own dipole and the other properties are unchecked.", "properties": {"barrier for holes": {"bar": "missed, with an error in a change of 0.63 eV, where 0.5 was allowed and predicting no change gives 1.03", "least_change_taken_as_resolved": "0.65 eV"}}, "failed": {"barrier for electrons": "an error in a change of 1.63 eV, against a bar of 0.50 and 1.60 for predicting no change"}}, "known_limit": "Against 12 measured cases on GaN and SiC, ten of this method's conduction edges were within about 0.8 eV, as often high as low. MgO's was about 3 eV too low, and that of an oxide of Al and Ti 1.5 eV too high. So a change in the barrier for electrons between insulators was no better than predicting none.", "caveats": ["By our own rule, a cell is partly crystallised if its cations' strongest Bragg peak is over half a perfect crystal's. Glassy ones have 0.15 to 0.4 of it, and some lie between.", "The hybrid's gaps of these glasses can miss those of real films by about 2 eV either way. Silica's is 9.9 eV against a measured 8.9 (Afanas'ev and Stesmans, 2000), and MgO's barriers on GaN are 2.3 eV for holes and 0.1 for electrons, against a measured 1.2 and 2.8 (Supardan and colleagues, 2019)."], "percent_of_stacks_with_a_gap": 100.0, "channel_gap_ev": 3.137, "values": {"electron_barrier_ev": 1.475, "hole_barrier_ev": 2.16, "insulator_gap_ev": 6.772, "density_g_cm3": 4.724, "optical_permittivity": 3.303}, "standard_errors_of_sampling": {"electron_barrier_ev": 0.143, "hole_barrier_ev": 0.126, "insulator_gap_ev": 0.051, "density_g_cm3": 0.072, "optical_permittivity": 0.046}, "partly_crystallised_but_counted_with_the_rest": {"stacks": "0 of 10", "cells_of_the_glass": "0 of 6"}, "definitions": "The barrier for holes is the channel's valence edge less the insulator's, and that for electrons is the insulator's conduction edge less the channel's. By our own rule, the glass's valence edge passes over one filled level for every 20 anions, which in oxides usually puts it 0.2 to 0.7 eV under the highest, and with nitrogen can put it further. Its conduction edge passes over up to as many empty levels that are spread over fewer than ten atoms.", "run_times": ["r²SCAN and HSE06 on the channel's crystal in our DFT code (8 atoms): 8 s on 16 vCPUs (Intel Xeon).", "melt, quench and vibrations of the glass with PET-MAD, 6 runs (105 atoms): 2,543 to 3,599 s each on 4 vCPUs (AMD EPYC).", "r²SCAN relaxation of the glass in our DFT code, 6 runs (105 atoms): 509 to 1,582 s each on 16 vCPUs (AMD EPYC, Intel Xeon).", "levels of the glass in our DFT code, once with HSE06 and twice with dielectric-dependent PBE0, 6 runs (105 atoms): 310 to 677 s each on 16 vCPUs (AMD EPYC, Intel Xeon).", "melt and quench of the insulator on the channel with PET-MAD, 10 runs (280 atoms): 1,068 to 3,169 s each on 16 vCPUs (AMD EPYC, Intel Xeon).", "r²SCAN relaxation of the stack in our DFT code, 10 runs (376 atoms): 265 to 676 s each on 16 vCPUs (Intel Xeon)."]}